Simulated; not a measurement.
{"formula": "Mg8Ir2Zn", "space_group": "C2/m", "property": "electric field gradients and quadrupole couplings", "method": {"name": "r²SCAN", "program": "dft", "known_error": "These runs use's own PAW data, which differ from the ground state's."}, "notes": ["The gradients are for atoms at rest. Vzz is the tensor's principal value of largest size. A coupling is the size of eQVzz/h, for the isotope's tabulated quadrupole moment Q (Stone, IAEA, INDC(NDS)-0833, 2021). A site's number counts its element's sites in the structure's order.", "Spin–orbit coupling is left out, which can move the gradients at and beside Ir. In our tests it moved some heavy elements' by next to nothing, and Bi's in Bi₂Se₃ by over half."], "caution": "Some of these results are doubtful; see the notes after them.", "values": {"sites": {"Mg1": {"Vzz_1e21_V_per_m2": -1.53, "asymmetry": 0.74, "isotope": "25Mg", "quadrupole_coupling_size_MHz": 7.34, "highest_NQR_line_MHz": 2.03}, "Mg2": {"Vzz_1e21_V_per_m2": -1.26, "asymmetry": 0.89, "isotope": "25Mg", "quadrupole_coupling_size_MHz": 6.06, "highest_NQR_line_MHz": 1.63}, "Mg3": {"Vzz_1e21_V_per_m2": -0.8, "asymmetry": 0.61, "isotope": "25Mg", "quadrupole_coupling_size_MHz": 3.83, "highest_NQR_line_MHz": 1.08}, "Mg4": {"Vzz_1e21_V_per_m2": -1.92, "asymmetry": 0.2, "isotope": "25Mg", "quadrupole_coupling_size_MHz": 9.26, "highest_NQR_line_MHz": 2.76}, "Ir": {"Vzz_1e21_V_per_m2": -7.65, "asymmetry": 0.05, "Vzz_axis": "at 60° to its shortest bond (to Mg)", "isotope": "191Ir", "quadrupole_coupling_size_MHz": 151, "highest_NQR_line_MHz": 75.5}, "Zn": {"Vzz_1e21_V_per_m2": 4.75, "asymmetry": 0.97, "isotope": "67Zn", "quadrupole_coupling_size_MHz": 14.0, "highest_NQR_line_MHz": 3.72}}}, "structure": {"cell": {"a": 14.461, "b": 4.439, "c": 6.748, "beta": 112.88}, "sites": [["Mg", "4i", 0.1208, 0, 0.4512], ["Mg", "4i", 0.1761, 0, 0.9166], ["Mg", "4i", 0.3321, 0, 0.7653], ["Mg", "4i", 0.4663, 0, 0.2676], ["Ir", "4i", 0.2956, 0, 0.3389], ["Zn", "2a", 0, 0, 0]], "relaxed_in": "r²SCAN", "starting_structure": "a calculated one from the Alexandria database"}, "ground_state": {"method": "r²SCAN", "program": "dft", "energy_above_hull_meV_per_atom": 55, "magnetic_order": "none"}, "notes_on_the_results": {"notes": ["By Löwdin's projections in the DFT code, Ir's d orbitals hold 8.83 electrons, and dxy + dx²−y² − (dxz + dyz)/2 − dz² is −0.01, with z along the axis of Vzz. These counts move charge from anions to cations, so they compare only between sites with like neighbours, and to about 0.03 electron. A positive imbalance makes Vzz more positive, but uneven p orbitals, which aren't counted, often outweigh it.", "The gradient at Ir is less sure than the known error says.", "At Mg1, Mg2, Mg3, Mg4 and Zn, a coarser mesh of k-points may change the gradient by up to a quarter, or by 0.04 × 10²¹ V/m² where it is small.", "Where the asymmetry is near 1, Vzz's sign and axis say little."]}, "run_times": {"this_property": ["r²SCAN single point with electric field gradients (11 atoms, 1,024 k-points): 2.7 min on 4 vCPUs (Intel Xeon).", "r²SCAN single point with electric field gradients on a coarser k-mesh as a check (11 atoms, 432 k-points): 37 s on 4 vCPUs (Intel Xeon).", "r²SCAN single point (11 atoms, 432 k-points): 15 s on 16 vCPUs (AMD EPYC).", "Together these used 17 vCPU-minutes."]}}